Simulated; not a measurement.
{"formula": "LaTe3", "space_group": "Cmcm", "property": "sound speeds, the Debye temperature, and rough estimates of the thermal conductivity", "method": {"name": "Christoffel's equation for sound, starting from the crystal as relaxed in RPBE", "program": "dft", "in_general": "The elastic constants, from strained cells in the ground state's own method, give the speeds and the Debye temperature. Cahill's model gives the conductivity of a glass, and Slack's formula a rough one for the crystal, with no scattering calculated and the anharmonicity guessed from Poisson's ratio. In our test on 51 measured crystals, with r²SCAN's elastic constants, Slack's was typically off by a factor of 2.6, either way. The ground state's own program gives the stresses. Our own scripts fit the elastic constants to them, and apply the published formulas."}, "caution": "Some of these results are doubtful; see the notes after them.", "structure": {"cell": {"a": 4.478, "b": 31.306, "c": 4.471}, "sites": [["La", "4c", 0, 0.1804, 0.25], ["Te", "4c", 0, 0.2895, 0.25], ["Te", "4c", 0, 0.5958, 0.25], ["Te", "4c", 0, 0.9046, 0.25]], "relaxed_in": "RPBE", "starting_structure": "a calculated one from the Materials Project"}, "values": {"longitudinal_sound_speed_of_a_polycrystal_in_km/s": null, "shear_sound_speed_of_a_polycrystal_in_km/s": null, "Debye_mean_of_the_sound_speeds_in_km/s": null, "highest_sound_speed_in_any_direction_in_km/s": null, "lowest_sound_speed_in_any_direction_in_km/s": null, "acoustic_impedance_of_a_polycrystal_in_MRayl": null, "Debye_temperature_from_the_elastic_constants_in_K": null, "least_lattice_thermal_conductivity_at_300_K_by_Cahill's_model_in_W/(m_K)": null, "lattice_thermal_conductivity_at_300_K_by_Slack's_formula_in_W/(m_K)": null}, "notes_on_the_results": {"notes": ["Sound, from the elastic constants by the DFT code's RPBE: there are no speeds to give.", "Elastic constants in GPa (atoms relaxed under strains of about 2%, x along a and y in the plane of a and b): C₁₁ = 68.9, C₁₂ = 0.6, C₁₃ = 37.1, C₂₂ = 2.1, C₂₃ = 0.6, C₃₃ = 68.8, C₄₄ = −0.1, C₅₅ = 35.7, C₆₆ = −0.1.", "No moduli are given, since the strain ε₆ costs too little to tell whether the crystal is mechanically stable.", "A strain moves atoms by up to 0.15 Å, so a constant may depend on the strain's size."]}, "run_times": {"this_calculation": ["RPBE relaxation in a fixed cell for the elastic constants, 7 runs (8 atoms, 15×15×15 k-mesh): from 2.1 min (3 steps) to 6.9 min (5 steps) on 16 vCPUs (AMD EPYC), summing to 32 min.", "RPBE single point for the elastic constants (8 atoms, 15×15×15 k-mesh): 42 s on 16 vCPUs (AMD EPYC).", "Together these used 8.8 vCPU-hours."]}}